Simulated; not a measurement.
{"formula": "C18H32N4O4", "space_group": "P-1", "property": "orbital make-up of the electronic states", "method": {"name": "r²SCAN+rVV10, with Löwdin's projections of the states", "program": "our DFT code", "known_error": "In our tests on 61 crystals, our DFT code and VASP agreed within 0.05 eV on a centre and 1 point on a share nine times in ten, but another choice of orbitals often changes a share by 10 to 60% of itself, and typically moves a centre by 0.1 eV, or by 0.3 for an early metal's d and 0.7 for a metal's p."}, "notes": ["Our DFT code projects the states on free atoms' orbitals, made orthogonal by Löwdin's method, and our own script averages over energy, so counts and shares are approximate.", "A shell's centre is the mean energy of the middle 80% of its filled states, over all its element's atoms, and its marks are the means around their 10% and 90% points. Its count includes its share of the bonds, so a formally empty shell has one too.", "Energies are from the valence-band top, and states are counted down to −12 eV. A shell may have gaps between its marks, so its centre is a mean and needn't be a level. Weight in a distant band can pull a mark far out, and the centre too.", "The shares of the highest filled and the lowest empty state are means over any states that are degenerate with them. Those within 0.3 eV can differ, since a flatter band nearby can outweigh that state.", "The rest of the states lies in shells that aren't named, such as most elements' outer s, or in no orbital, as between the atoms.", "The remaining notes are on the crystal's structure and ground state.", "In a crystal of molecules, the gap in r²SCAN+rVV10 was typically 35 to 45% narrower than by G₀W₀ in our tests."], "caution": "Some of these results are doubtful; see the notes after them.", "values": {"filled_shells": {"C 2p": {"electrons_per_atom": 2.8, "centre_eV": -4.13, "lower_mark_eV": -8.5, "upper_mark_eV": -1.7}, "H 1s": {"electrons_per_atom": 0.7, "centre_eV": -4.83, "lower_mark_eV": -10.8, "upper_mark_eV": -1.9}, "O 2p": {"electrons_per_atom": 4.7, "centre_eV": -2.54, "lower_mark_eV": -6.1, "upper_mark_eV": -0.2}, "N 2p": {"electrons_per_atom": 3.9, "centre_eV": -4.94, "lower_mark_eV": -10.0, "upper_mark_eV": -0.2}}, "shares_within_0.3_eV_of_the_valence_band_top_percent": {"O 2p": 46, "N 2p": 30, "C 2p": 18, "H 1s": 3, "the rest": 3}, "shares_within_0.3_eV_of_the_conduction_band_bottom_percent": {"C 2p": 56, "O 2p": 27, "N 2p": 8, "H 1s": 3, "the rest": 6}, "shares_of_the_highest_filled_state_percent": {"O 2p": 64, "C 2p": 21, "N 2p": 9, "H 1s": 3, "the rest": 3}, "shares_of_the_lowest_empty_state_percent": {"C 2p": 55, "O 2p": 27, "N 2p": 8, "H 1s": 4, "the rest": 6}}, "structure": {"cell": {"a": 5.858, "b": 7.195, "c": 12.085, "alpha": 72.76, "beta": 87.37, "gamma": 87.02}, "sites": [["C", "2i", -0.0096, 0.3439, 0.3256], ["C", "2i", 0.02, 0.7877, 0.0249], ["C", "2i", 0.1569, 0.9205, 0.9249], ["C", "2i", 0.2052, 0.1084, 0.9515], ["C", "2i", 0.2377, 0.301, 0.3643], ["C", "2i", 0.2606, 0.3278, 0.4837], ["C", "2i", 0.3434, 0.2448, 0.8553], ["C", "2i", 0.3164, 0.0938, 0.3667], ["C", "2i", 0.4269, 0.4606, 0.1736], ["H", "2i", 0.0252, 0.6683, 0.7615], ["H", "2i", 0.0142, 0.3467, -0.0054], ["H", "2i", 0.0599, 0.9554, 0.8455], ["H", "2i", 0.0677, 0.5097, 0.6737], ["H", "2i", 0.1221, 0.7604, 0.6156], ["H", "2i", 0.1185, 0.7478, 0.1041], ["H", "2i", 0.1507, 0.2298, 0.5479], ["H", "2i", 0.2117, 0.4771, 0.4825], ["H", "2i", 0.2164, 0.99, 0.4334], ["H", "2i", 0.3039, 0.0745, 0.0307], ["H", "2i", 0.3166, 0.8467, 0.9079], ["H", "2i", 0.2943, 0.0679, 0.2837], ["H", "2i", 0.4049, 0.3865, 0.9749], ["H", "2i", 0.436, 0.2956, 0.5127], ["H", "2i", 0.4592, 0.5475, 0.3138], ["H", "2i", 0.5033, 0.9335, 0.6124], ["O", "2i", 0.3698, 0.2284, 0.7573], ["O", "2i", 0.3467, 0.3546, 0.122], ["N", "2i", 0.3882, 0.4442, 0.2857], ["N", "2i", 0.4324, 0.3911, 0.8892]], "relaxed_in": "r²SCAN+rVV10", "starting_structure": "a measured one from the Crystallography Open Database"}, "ground_state": {"method": "r²SCAN+rVV10", "program": "our DFT code", "energy_above_hull_meV_per_atom": 81, "magnetic_order": "none"}, "notes_on_the_results": {"notes": ["What a shell has below the lowest energy that is counted, as in the 2s bands of N, O and F, is left out, so its count can be short. That limit may run through a band here, so the marks and centres of H 1s may depend on it.", "The remaining notes are on the crystal's structure and ground state.", "Its volume ends 9% smaller than in the measured structure from which it began. The calculation leaves out thermal and zero-point expansion."]}, "run_times": {"this_property": ["Our DFT code, r²SCAN+rVV10 single point with density of states (58 atoms, 60 k-points, 400-point k-mesh for the density of states): 1.7 min on 16 vCPUs (AMD EPYC)."]}}